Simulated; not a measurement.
{"formula": "Ca3LaP3", "space_group": "P2_13", "property": "relaxed structure and formation energy", "method": {"name": "r²SCAN", "program": "dft", "known_error": "On compounds other than oxides and halides in our tests, it missed measured formation enthalpies by 0.06 eV per atom and volumes by 1.6% on average. Its competing phases and elements may have used any of our builds. Put on one zero, their energies agreed within 0.13 meV per atom in nine of ten, but about one magnetic run in fifty ended in another state."}, "notes": ["A learned potential took the relaxation's first steps, and DFT finished it. No distortion of lower symmetry was looked for, except any that an order of spins or orbitals brings, so the crystal may be unstable against one.", "The hull is built from a list of measured and predicted phases of these elements, in the same method. Most of those were relaxed by a learned potential and then loosely by DFT, which in a few left the potential's cell as it was.", "A label such as Ca1 counts that element's sites, in the structure's order.", "Our list of phases has no other structure of this formula, so none was compared.", "The gap in r²SCAN is typically 20 to 30% too narrow, by our tests."], "structure": {"cell": {"a": 8.844}, "sites": [["Ca", "4a", 0.0648, 0.0648, 0.0648], ["Ca", "4a", 0.5688, 0.5688, 0.5688], ["Ca", "4a", 0.8123, 0.8123, 0.8123], ["La", "4a", 0.3151, 0.3151, 0.3151], ["P", "12b", 0.0002, 0.2501, 0.3761]], "relaxed_in": "r²SCAN", "before_relaxation": {"source": "a calculated one from the Alexandria database", "space_group": "P2_13", "cell": {"a": 8.852}, "sites": [["Ca", "4a", 0.0644, 0.0644, 0.0644], ["Ca", "4a", 0.5683, 0.5683, 0.5683], ["Ca", "4a", 0.8121, 0.8121, 0.8121], ["La", "4a", 0.3146, 0.3146, 0.3146], ["P", "12b", 0.0004, 0.2501, 0.3768]]}}, "values": {"formation_energy_eV_per_atom": -1.48, "energy_above_hull_meV_per_atom": 0, "cohesive_energy_eV_per_atom": 4.39, "band_gap_eV": 1.56, "gap_is_direct": true, "least_direct_gap_eV": 1.56, "density_g_per_cm3": 3.38, "volume_Å3_per_atom": 24.71, "magnetic_order": "none", "dimensions_of_bonding": 3, "is_polar": false, "nearest_neighbours_Å": {"Ca–P": 2.87, "La–P": 2.89}, "neighbours": {"Ca1": "6 P (3 at 2.89 and 3 at 3.25 Å) [CaP₆ octahedron, uneven bonds, angles 79 to 107°]", "Ca2": "6 P (3 at 2.93 and 3 at 3.21 Å) [CaP₆ octahedron, angles 80 to 107°]", "Ca3": "6 P (3 at 2.87 and 3 at 3.26 Å) and 3 La at 3.48 Å [CaP₆ octahedron, uneven bonds, angles 78 to 107°]", "La": "6 P (3 at 2.89 and 3 at 3.24 Å) and 3 Ca at 3.48 Å [LaP₆ octahedron, uneven bonds, angles 79 to 107°]", "P": "6 Ca at 2.87 to 3.26 Å and 2 La at 2.89 and 3.24 Å"}, "shortest_distances_of_other_pairs_Å": {"Ca–Ca": 3.45}, "lowest_mixture_of_other_formulas": [{"formula": "Ca3P2", "space_group": "C2/m", "share_of_atoms": 0.714, "formation_energy_eV_per_atom": -1.334, "structure_is_from": "OQMD"}, {"formula": "LaP", "space_group": "Fm-3m", "share_of_atoms": 0.286, "formation_energy_eV_per_atom": -1.823, "structure_is_from": "the Materials Project"}], "energy_above_that_mixture_meV_per_atom": -6}, "notes_on_the_results": {"notes": ["Through their 6 P, Ca1 and Ca2 each share faces with 4 Ca and 1 La, edges with 3 Ca and 3 La, and corners with 12 Ca (Ca–P–Ca 131 to 160°) and 3 La. Through its 6 P, Ca3 shares faces with 2 Ca and 3 La, edges with 6 Ca, and corners with 12 Ca (Ca–P–Ca 133 to 137°) and 3 La. Through its 6 P, La shares faces with 5 Ca, edges with 6 Ca, and corners with 9 Ca and 6 La (La–P–La 133°).", "The formation energy is relative to fcc Ca, double hcp La and black P (measured enthalpies usually start from red P or else from white P, which lies higher).", "The relaxed crystal is itself among the listed phases, one from Alexandria.", "No moments survive from a start with parallel spins.", "The band gap is direct, at Γ."]}, "run_times": {"relaxation_and_ground_state": ["The learned potential PET-MAD, first guess at the structure, which DFT may not use (28 atoms): 15 s on 4 vCPUs (AMD EPYC).", "r²SCAN single point, 2 runs (28 atoms): 42 s (54 k-points) and 47 s (3×3×3 k-mesh, spin-polarised) on 4 vCPUs (AMD EPYC).", "r²SCAN relaxation (28 atoms, 3×3×3 k-mesh, 4 steps): 11 s on 16 vCPUs (AMD EPYC).", "r²SCAN single point with band energies (28 atoms, 3×3×3 k-mesh, bands at 31 k-points): 30 s on 16 vCPUs (AMD EPYC).", "r²SCAN single point with band energies (28 atoms, 3×3×3 k-mesh, bands at 3 k-points): 28 s on 4 vCPUs (AMD EPYC).", "Together these used 20 vCPU-minutes."]}}